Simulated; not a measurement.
{"formula": "MgZr4Pd", "space_group": "P4/mmm", "property": "relaxed structure and formation energy", "method": {"name": "r²SCAN", "program": "dft", "known_error": "On alloys and other crystals with few anions or none in our tests, it missed measured formation enthalpies by 0.05 eV per atom and volumes by 1.5% on average. Its competing phases and elements may have used any of our builds. Put on one zero, their energies agreed within 0.13 meV per atom in nine of ten, but about one magnetic run in fifty ended in another state."}, "notes": ["The hull is built from a list of measured and predicted phases of these elements, in the same method. Most of those were relaxed by a learned potential and then loosely by DFT, which in a few left the potential's cell as it was.", "In our tests the cohesive energies of 22 transition metals missed by 0.4 eV per atom on average, and a compound carries its elements' errors in proportion.", "The states at the Fermi level are averaged over about 0.1 eV.", "A label such as Zr1 counts that element's sites, in the structure's order.", "The formation energy is relative to hcp Mg, ω-Zr (lower in r²SCAN than its usual form) and fcc Pd (ferromagnetic in r²SCAN, unlike the real metal; the moments lower that metal by about 10 meV per Pd atom).", "Our list of phases has no other structure of this formula, so none was compared."], "structure": {"cell": {"a": 3.304, "c": 11.851}, "sites": [["Mg", "1a", 0, 0, 0], ["Zr", "2g", 0, 0, 0.3543], ["Zr", "2h", 0.5, 0.5, 0.1798], ["Pd", "1d", 0.5, 0.5, 0.5]], "relaxed_in": "r²SCAN", "before_relaxation": {"source": "a calculated one from the Alexandria database", "space_group": "P4/mmm", "cell": {"a": 3.235, "c": 12.529}, "sites": [["Mg", "1a", 0, 0, 0], ["Zr", "2g", 0, 0, 0.3555], ["Zr", "2h", 0.5, 0.5, 0.1849], ["Pd", "1d", 0.5, 0.5, 0.5]]}}, "values": {"formation_energy_eV_per_atom": -0.232, "energy_above_hull_meV_per_atom": 24, "cohesive_energy_eV_per_atom": 4.99, "band_gap_eV": 0.0, "states_at_fermi_level_per_eV_per_atom": 0.78, "unenhanced_sommerfeld_coefficient_mJ_per_K2_per_mol_of_atoms": 1.84, "density_g_per_cm3": 6.36, "volume_Å3_per_atom": 21.56, "magnetic_order": "none", "dimensions_of_bonding": 3, "is_polar": false, "nearest_neighbours_Å": {"Zr–Pd": 2.91, "Zr–Zr": 3.12, "Mg–Zr": 3.16}, "neighbours": {"Mg": "8 Zr at 3.16 Å and 4 Mg at 3.30 Å [cuboctahedron]", "Zr1": "4 Pd at 2.91 Å and 9 Zr (4 at 3.12, 4 at 3.30 and 1 at 3.45 Å)", "Zr2": "8 Zr (4 at 3.12 and 4 at 3.30 Å) and 4 Mg at 3.16 Å", "Pd": "8 Zr at 2.91 Å and 4 Pd at 3.30 Å"}, "lowest_mixture_of_other_formulas": [{"formula": "Zr", "share_of_atoms": 0.423}, {"formula": "Zr2Pd", "space_group": "I4/mmm", "share_of_atoms": 0.365, "formation_energy_eV_per_atom": -0.49, "structure_is_from": "the Materials Project"}, {"formula": "Mg26Pd7", "space_group": "Fm-3", "share_of_atoms": 0.211, "formation_energy_eV_per_atom": -0.366, "structure_is_by_analogy": true}], "energy_above_that_mixture_meV_per_atom": 24}, "notes_on_the_results": {"notes": ["DFT reaches this structure both by itself and after a learned potential has taken the relaxation's first steps. No distortion of lower symmetry was looked for, except any that an order of spins or orbitals brings, so the crystal may be unstable against one.", "No lower state came from starting with parallel or opposed spins."]}, "run_times": {"relaxation_and_ground_state": ["The learned potential PET-MAD, first guess at the structure, which DFT may not use (6 atoms): 11 s on 4 vCPUs (AMD EPYC).", "r²SCAN single point, 18 runs: from 6 s (6 atoms, 256 k-points, light settings) to 31 s (12 atoms, 128 k-points, spin-polarised, light settings) on 4 vCPUs (AMD EPYC), summing to 3.8 min.", "r²SCAN relaxation, 3 runs (6 atoms): from 8 s (144 k-points, 3 steps) to 28 s (256 k-points, 10 steps) on 4 vCPUs (AMD EPYC), summing to 53 s.", "r²SCAN single point with band energies (6 atoms, 324 k-points, bands at 164 k-points): 10 s on 4 vCPUs (AMD EPYC).", "Together these used 20 vCPU-minutes."]}}